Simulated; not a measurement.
{"formula": "AgCuIn2Te4", "space_group": "I-4", "property": "surface energy and band edges", "of": {"face": "(1 0 1)", "terminations": ["Te, with In at 0.78 Å and Te at 1.38 Å beneath it as cut", "Cu, with Te at 0.66 Å and Ag at 1.41 Å beneath it as cut"]}, "method": {"name": "r²SCAN+rVV10 on a slab, with HSE06 for the band edges that are marked so", "program": "dft", "known_error": "In our tests on ten faces, ionisation energies were on average 0.4 eV off in HSE06 and 0.8 in r²SCAN, and up to 1.1 and 1.7 too low (MgO), and seven faces' affinities 0.3 and 0.4 eV off on average, and up to 0.9 and 1.2; the surface energy is untested."}, "notes": ["The cut breaks 4.5 Cu–Te (2.57 Å), 2.2 Ag–Te (2.76 Å) and 2.2 In–Te (2.81 Å) bonds per nm², for the two new faces together.", "The slab's two sides differ, so its energy and stress are their means, and any pair of numbers is in the order of the terminations.", "The slab is bare and stoichiometric. A learned potential (PET-OMat) chose its cut and starting positions, from which r²SCAN+rVV10 relaxed it, with its middle held. A reconstruction may have been missed.", "The remaining notes are on the crystal's structure and ground state.", "The ground state's two gaps alone don't show whether spin–orbit coupling has inverted the bands.", "r²SCAN+rVV10 puts Cu's and Ag's filled d levels too high, so such a compound's gap is typically 0.6 to 1.1 eV too narrow, and can close.", "With spin–orbit coupling a gap in r²SCAN+rVV10 is usually too narrow, unless the bands are inverted, so it needn't be nearer the real one than the gap without."], "caution": "Some of these results are doubtful; see the notes after them.", "structure": {"cell": {"a": 6.316, "c": 12.662}, "sites": [["Ag", "2a", 0, 0, 0], ["Cu", "2c", 0, 0.5, 0.25], ["In", "2b", 0, 0, 0.5], ["In", "2d", 0, 0.5, 0.75], ["Te", "8g", 0.2304, 0.2637, 0.1308]], "relaxed_in": "r²SCAN+rVV10", "starting_structure": "a calculated one from the Materials Project", "slab": {"atoms": 32, "thickness_A": 22.6, "surface_cell": {"a": 6.32, "b": 7.75, "gamma": 114.1}}}, "values": {"mean_surface_energy_J_per_m2": 0.46, "ionisation_energy_eV": [5.05, 5.0], "electron_affinity_eV": [4.58, 4.54], "ionisation_energy_hse06_eV": [5.36, 5.32], "electron_affinity_hse06_eV": [4.38, 4.35], "mean_tensile_surface_stress_averaged_over_directions_N_per_m": 0.3, "outer_atoms_move_out_from_slab_middle_A": [{"Te": -0.02}, {"Cu": -1.17}]}, "ground_state": {"method": "r²SCAN+rVV10", "program": "dft", "energy_above_hull_meV_per_atom": 3, "magnetic_order": "none"}, "notes_on_the_results": {"notes": ["Relaxing moves Cu atoms by up to 1.4 Å, so the values are of a face that has rearranged, and may no longer end as it was cut.", "The values leave out spin–orbit coupling, which takes the crystal's gap from 0.47 to 0.27 eV, and can move both band edges. If it inverts the bands, the real face may have states that cross the gap.", "Another cut of this face gives 0.46 J/m², as the mean of its two sides."]}, "run_times": {"this_property": ["The learned potential PET-OMat, first guess at the structure, which DFT may not use (8 atoms): 11 s on 4 vCPUs (AMD EPYC).", "The learned potential PET-OMat, screening and relaxations of candidate slabs, 3 runs (at most 128 atoms): from 44 s (1 face) to 6.1 min (14 faces) on 16 vCPUs (AMD EPYC), summing to 7.9 min.", "r²SCAN+rVV10 single point, 22 runs: from 20 s (32 atoms, 6 k-points, cell with vacuum) to 3.4 min (48 atoms, 45 k-points, cell with vacuum) on 16 vCPUs (AMD EPYC), summing to 22 min.", "r²SCAN+rVV10 single point, 3 runs (8 atoms): from 23 s (128 k-points) to 40 s (150 k-points) on 4 vCPUs (AMD EPYC), summing to 95 s.", "r²SCAN+rVV10 relaxation in a fixed cell, 8 runs (cell with vacuum): from 25 s (24 atoms, 9 k-points, 5 steps) to 3.0 min (48 atoms, 8 k-points, 12 steps) on 16 vCPUs (AMD EPYC), summing to 9.5 min.", "r²SCAN+rVV10 single point with band energies, 4 runs (cell with vacuum): from 72 s (32 atoms, 20 k-points, bands at 20 k-points) to 3.0 min (48 atoms, 15 k-points, bands at 17 k-points) on 16 vCPUs (AMD EPYC), summing to 7.4 min.", "r²SCAN+rVV10 single point with band energies (8 atoms, 75 k-points, bands at 1 k-point): 12 s on 4 vCPUs (AMD EPYC).", "HSE06 single point with band energies (8 atoms, 75 k-points, bands at 1 k-point): 34 s on 16 vCPUs (AMD EPYC).", "HSE06 single point, 5 runs: from 62 s (8 atoms, 75 k-points) to 30 min (32 atoms, 6 k-points, cell with vacuum) on 16 vCPUs (AMD EPYC), summing to 77 min.", "Together these used 33 vCPU-hours.", "These runs were for 5 cuts of its faces together."]}}